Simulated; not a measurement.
{"formula": "TiRhPdGa", "space_group": "I-4m2", "property": "electric field gradients and quadrupole couplings", "method": {"name": "r²SCAN", "program": "our DFT code", "known_error": "In our tests on 74 crystals, 83 quadrupole couplings of various elements lay typically 10% from the measured ones, and within 25% four times in five, though small ones can be far off."}, "notes": ["The gradients are for atoms at rest. Vzz is the tensor's principal value of largest size. A coupling is the size of eQVzz/h, for the isotope's tabulated quadrupole moment Q (Stone, IAEA, INDC(NDS)-0833, 2021).", "The gradient at Pd is what is left of large parts that cancel. In our repeats of gradients over 0.3 × 10²¹ V/m² that passed our other checks, our DFT code's and VASP's sizes differed by over a quarter at 3 of 36 sites of Pd and 12 of 55 of Pt."], "caution": "Some of these results are doubtful; see the notes after them.", "structure": {"cell": {"a": 3.984, "c": 7.246}, "sites": [["Ti", "2a", 0, 0, 0], ["Rh", "2c", 0, 0.5, 0.25], ["Pd", "2d", 0, 0.5, 0.75], ["Ga", "2b", 0, 0, 0.5]], "relaxed_in": "r²SCAN", "starting_structure": "a calculated one from the Alexandria database"}, "values": {"sites": {"Ti": {"Vzz_1e21_V_per_m2": -0.69, "asymmetry": 0.0, "isotope": "49Ti", "quadrupole_coupling_size_MHz": 4.12, "highest_NQR_line_MHz": 0.883}, "Rh": {"Vzz_1e21_V_per_m2": -2.81, "asymmetry": 0.0}, "Pd": {"Vzz_1e21_V_per_m2": -0.52, "asymmetry": 0.0, "isotope": "105Pd", "quadrupole_coupling_size_MHz": 8.27, "highest_NQR_line_MHz": 2.48}, "Ga": {"Vzz_1e21_V_per_m2": 0.62, "asymmetry": 0.0, "Vzz_axis": "along c", "isotope": "69Ga", "quadrupole_coupling_size_MHz": 2.58, "highest_NQR_line_MHz": 1.29}}}, "ground_state": {"method": "r²SCAN", "program": "our DFT code", "energy_above_hull_meV_per_atom": 6, "magnetic_order": "none"}, "notes_on_the_results": {"notes": ["By Löwdin's projections, Ga's p orbital along the axis of Vzz holds 0.88 electrons, and the two across it 0.86 each on average. These counts move charge from anions to cations, so they compare only between sites with like neighbours, and to about 0.03 electron. In our tests an imbalance of under 0.2 electron followed the gradient poorly.", "At Ti, Rh and Pd, a coarser mesh of k-points may change the gradient by up to a quarter, or by 0.04 × 10²¹ V/m² where it is small."]}, "run_times": {"this_property": ["Our DFT code, r²SCAN single point with electric field gradients (4 atoms, 18,000 k-points): 26 s on 16 vCPUs (AMD EPYC).", "Our DFT code, r²SCAN single point with electric field gradients (4 atoms, 6,912 k-points): 45 s on 4 vCPUs (AMD EPYC).", "Our DFT code, r²SCAN single point (4 atoms, 3,888 k-points): 31 s on 4 vCPUs (AMD EPYC).", "Together these used 12 vCPU-minutes."]}}